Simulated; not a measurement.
{"formula": "Mg13Al16", "space_group": "I-43m", "property": "optical response and colour of a metal", "method": {"name": "r²SCAN", "program": "dft", "known_error": "In our tests on 21 metals, its reflectance near 633 nm missed the measured one by 4 percentage points in the median, but by 19 to 28 in copper, TiN and AuAl₂, and in an earlier test by 38 in VN."}, "notes": ["The spectrum is that of independent particles, without local fields or spin–orbit coupling. The free electrons' damping isn't calculated, but taken as 0.1 eV. The transitions between bands are smeared by 0.1 eV, and their lifetimes, which would smooth peaks and dips, are left out.", "A reflectance is a flat surface's at normal incidence, and the colour is that of its mirror reflection in daylight. They and ε are means over polarisations. The film is free-standing and has that mean ε, and the sunlight is AM1.5G. The sphere is far smaller than the wavelength, and a value for a range is a mean over photon energy.", "The lowest plasmon is taken as the first energy at which ε₁ rises through zero with an ε₂ under 2, or under 5 if that zero is sharp. The strongest peak of energy loss can lie far higher. Over 8 eV ε₁ often grazes zero, so the plasmon can be many eV wide, and another zero could have counted. Its energy hasn't been tested against measurement."], "values": {"unscreened_plasma_energy_of_free_electrons_eV": 3.9, "lowest_plasmon_eV": 13.5, "interband_onset_eV": null, "reflectance_percent": {"450 nm": 87, "550 nm": 87, "633 nm": 85, "650 nm": 85}, "permittivity_at_633_nm": {"ε1": -43, "ε2": 29}, "interband_ε2": {"0.5 eV": 245, "0.75 eV": 134, "1 eV": 91, "1.25 eV": 85, "1.5 eV": 59, "2 eV": 27, "3 eV": 7.0, "5 eV": 1.3}, "plasmonic_quality_−ε1/ε2_at_633_nm": 1.5, "colour_CIELAB": {"L*": 94, "a*": 0, "b*": 0, "C*": 1}, "sunlight_absorbed_by_an_opaque_piece_percent": 15, "daylight_through_a_10_nm_film_percent": 11, "absorption_of_a_small_sphere_in_water_um2_per_um3": {"400 to 700 nm": 4.4, "700 to 1350 nm": 1.4}, "mean_interband_ε2_from_800_to_2500_nm": 111}, "structure": {"cell": {"a": 10.359}, "sites": [["Mg", "2a", 0, 0, 0], ["Mg", "24g", 0.1415, 0.1415, 0.4486], ["Al", "8c", 0.162, 0.162, 0.162], ["Al", "24g", 0.0902, 0.0902, 0.7248]], "relaxed_in": "r²SCAN", "starting_structure": "a calculated one from the Alexandria database"}, "ground_state": {"method": "r²SCAN", "program": "dft", "energy_above_hull_meV_per_atom": 45, "magnetic_order": "none"}, "notes_on_the_results": {"notes": ["With the transitions between bands, the lowest plasmon lies at 13.50 eV, where the mean ε₁ rises through zero and ε₂, with the free electrons' part, is 0.05.", "The mean ε₂ of the transitions between bands is already over 1 at 0.3 eV, the lowest energy that is looked at, so no onset is given. A clear window, in which it stays under 1 just above the plasmon, is looked for only where the plasmon lies under 5 eV.", "The absorption of a small sphere of it in water has no strong, clear peak between 0.5 and 5 eV, but rises to 61 μm² per μm³ by 5 eV. The sphere's plasmon needs ε₁ near −3.5 and a small ε₂."]}, "run_times": {"this_property": ["r²SCAN single point with independent-particle optics (29 atoms, 5×5×5 k-mesh, 255 bands, k·p interpolation between the k-points): 2.2 min on 4 vCPUs (AMD EPYC)."]}}